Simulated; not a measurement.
{"formula": "NdMoO4Br", "space_group": "P-1", "property": "point defect", "of": {"defect": "Br on O's site", "site": ["O", "2i", 0.19, 0.4295, 0.7025]}, "method": {"name": "r²SCAN supercell at one k-point, searched from several starting structures in PBEsol, corrected for its size, and set against HSE06's band edges", "program": "VASP 6.6.1, with our DFT code for the band edges and the permittivity, our DFT code for the search for higher spins, and pydefect 0.10.1 for the correction"}, "notes": ["Aligned by the mean electrostatic potential, HSE06's valence-band top lies 0.41 eV below r²SCAN's, and its conduction-band bottom 0.33 eV above r²SCAN's, whose gap is 2.32 eV with the supercell's settings. The 4f electrons of Nd are held in the core, so any band edge, level or trapping that they would bring is left out. Unless it is said below, a deep level stays put while those edges move, so its depth changes by that edge's shift.", "The competing phases have Nd only as trivalent, so a real phase with another valence could raise the defect's least cost.", "The remaining notes are on the crystal's structure and ground state.", "Nd is calculated as trivalent, with its 4f electrons held in the core, so their moment and levels are left out. Its PAW file is pslibrary's, regenerated with an added f projector that was set by agreement with VASP.", "The gap in r²SCAN is usually too narrow, but the 4f levels that are left out, above all Pr's and Tb's, can really lie inside a wide gap, and make the real one narrower still."], "caution": "Some of these results are doubtful; see the notes after them.", "values": {"host_band_gap_eV": 3.06, "stable_charges": [1, 0], "further_charges_may_be_stable": true, "transition_levels": [{"charges": "+1/0", "above_valence_band_eV": null, "below_conduction_band_eV": null}], "formation_energy_with_fermi_level_at_valence_band_top_eV": {"+1": 0.11, "0": 1.77}, "formation_energy_with_fermi_level_in_mid_gap_eV": 1.65, "growth_for_these_energies": {"favours_the_defect": "most", "chemical_potentials_from_elements_at_0_K_eV": {"Br": -1.08, "O": -2.56}, "in_equilibrium_with": ["Br₂ gas at 1000 K and 1 bar", "solid MoO₂ from the Materials Project", "solid NdOBr from the Materials Project"]}, "opposite_growth": {"chemical_potentials_from_elements_at_0_K_eV": {"Br": -1.08, "O": -2.52}, "in_equilibrium_with": ["Br₂ gas at 1000 K and 1 bar", "solid Nd₂Mo₃O₁₂ from the Materials Project", "solid NdOBr from the Materials Project"], "adds_to_formation_energy_eV": 0.03}, "unpaired_electrons": {"+1": 0, "0": 1}}, "structure": {"cell": {"a": 6.975, "b": 7.435, "c": 11.295, "alpha": 106.49, "beta": 106.85, "gamma": 92.25}, "sites": [["Nd", "2i", 0.1032, 0.3577, 0.2319], ["Nd", "2i", 0.1428, 0.1256, 0.731], ["Mo", "2i", 0.2343, 0.8191, 0.1341], ["Mo", "2i", 0.2745, 0.5895, 0.6314], ["O", "2i", 0.109, 0.021, 0.1794], ["O", "2i", 0.1246, 0.6628, 0.1994], ["O", "2i", 0.1635, 0.7932, 0.6972], ["O", "2i", 0.1761, 0.7326, 0.9652], ["O", "2i", 0.1815, 0.509, 0.4612], ["O", "2i", 0.19, 0.4295, 0.7025], ["O", "2i", 0.4629, 0.3683, 0.3218], ["O", "2i", 0.4957, 0.8685, 0.2066], ["Br", "2i", 0.2449, 0.0338, 0.4827], ["Br", "2i", 0.3056, 0.288, 0.0196]], "relaxed_in": "r²SCAN", "starting_structure": "a calculated one from the Materials Project"}, "ground_state": {"method": "r²SCAN", "program": "our DFT code", "energy_above_hull_meV_per_atom": 0, "magnetic_order_without_4f_moments": "none"}, "notes_on_the_results": {"notes": ["Charges from +1 to −1 were calculated, in a supercell of 56 atoms whose images lie 10.0 Å apart. There, at one mean-value k-point, away from Γ, VASP relaxed twelve defect structures with PBEsol, and then, with r²SCAN, the best at each charge that the defect held. A relaxation stops, often at its first step in the second functional, once it is predicted to gain under 4 meV more in the first or 8 meV in the second, and that gain is counted. One that runs out of steps may have up to 50 meV left. The size correction (after Kumagai and Oba) uses a static permittivity of 8.5 to 10.4 by axis. Of three sites it is on the one that is lowest at a charge of +1, by 0.23 and 0.42 eV in PBEsol. Its other charges were started only there, and on another site its levels may differ. Of the eight sites that O has, only three were calculated.", "At a charge of +1, it has 1 Mo at 2.62 Å, 2 Nd at 2.90 to 3.22 Å and 3 O at 2.90 to 3.16 Å, where O had 1 Mo at 1.78 Å, 2 Nd at 2.39 to 2.78 Å and 3 O at 2.73 to 2.93 Å, and lies 0.7 Å off the site, and one Mo atom has moved 1.1 Å away from the defect's site. At a charge of 0, with one unpaired electron and 83% of the atoms' spin on one Mo, it has 1 Mo at 2.59 Å, 2 Nd at 2.86 to 3.22 Å and 2 O at 2.98 to 3.06 Å, where O had 1 Mo at 1.78 Å, 2 Nd at 2.39 to 2.78 Å and 2 O at 2.73 to 2.92 Å, and lies 0.7 Å off the site, and one Mo atom has moved 1.0 Å away from the defect's site. At a charge of −1, with two unpaired electrons and 83% of the atoms' spin on one Mo, it has 1 Mo at 2.59 Å, 2 Nd at 2.83 to 3.20 Å and 2 O at 3.01 to 3.06 Å, where O had 1 Mo at 1.78 Å, 2 Nd at 2.39 to 2.78 Å and 2 O at 2.73 to 2.92 Å, and lies 0.6 Å off the site, and one Mo atom has moved 1.0 Å away from the defect's site.", "Where a closed shell's last filled and first empty orbitals lay close in energy and were at least partly localised, our DFT code relaxed it in r²SCAN both without spin and as a triplet. For the charge of −1, where they lay 0.22 eV apart, the triplet was then relaxed in VASP too, and there it lies 0.42 eV lower than the closed shell, and so takes its place. No state with opposed spins and no net moment was sought.", "At a charge of −1, but for the move of the conduction-band bottom to HSE06's, electrons are bound hardly more deeply than in the perfect crystal, if at all, and may lie on the host. So that charge isn't counted. Whether a charge more negative than 0 is stable isn't known, since that turns on an energy that this method can't give.", "These numbers aren't settled, and are only for information. With the Fermi level at the valence-band top, the formation energy came out at 4.60 eV at a charge of −1. Counted from the valence-band top, the runs put the level (0/−1) at 2.83 eV.", "Br₂ and O₂ are taken as no richer than at 1000 K and 1 bar, and all else is at 0 K. The supercell's shape and volume were held, and the strain around this Br reaches its images, so the formation energies may be too high or too low.", "Each charge's spin was chosen at a k-point that splits degenerate levels, and in PBEsol unless another came close there or a triplet was run as above, so a higher one may be the true one. Only the nearest neighbours are listed, so longer bonds may be left out. In such a compound of Mo, HSE06's gap may be too wide as well as too narrow, and the levels' depths err with it. The edges' error also passes into the formation energies of charged states, and of those with a shallow or localised carrier.", "Another form of this crystal is 2 meV per atom lower, so this one may be unstable to a distortion that this supercell can't hold.", "At one or more charges, the potentials at the distant atoms, on which the correction for the supercell's size is aligned, disagree among themselves. So that correction is unusually uncertain there, and the values that it's likeliest to spoil aren't given."], "on_the_method": {"known_error": "This sort of defect wasn't checked systematically, but donors' levels deeper than 0.1 eV were 0.4 eV from measured ones on average, and anion vacancies' 0.6 eV; formation energies were 0.5 eV off for Schottky and Frenkel pairs, nearly all in halides, and a like calculation of neutral oxygen vacancies was 0.8 eV off."}}, "run_times": {"this_property": ["Our DFT code, r²SCAN single point (28 atoms, 24 k-points): 8 s on 16 vCPUs (AMD EPYC).", "Our DFT code, HSE06 single point with band energies (28 atoms, 24 k-points, bands at 3 k-points): 5.3 min on 32 vCPUs (Intel Xeon).", "Our DFT code, r²SCAN single point with band energies (28 atoms, 48 k-points, bands at 4 k-points): 14 s on 16 vCPUs (AMD EPYC).", "Our DFT code, r²SCAN DFPT Γ-point phonons, permittivity and Born charges with their ground state (28 atoms, 36 k-points, 144-point k-mesh for the field's response in a reduced basis): 98 min on 16 vCPUs (AMD EPYC).", "pydefect, finite-size charge corrections, 15 runs: 2 to 3 s each on 4 vCPUs, summing to 35 s.", "Our DFT code, r²SCAN relaxation of a supercell's atoms, to compare its spins, 2 runs (56 atoms, 1 k-point): 49 s (2 steps) and 4.2 min (spin-polarised, 5 steps) on 4 vCPUs (Intel Xeon).", "Its runs, timed or not, include those on the perfect crystal, and any on an element, but not those behind its hull of competing phases."]}}